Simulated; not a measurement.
{"film": "amorphous HfAl₂O₅", "guest": "La", "method": "Plane-wave PAW DFT in our DFT code, at Γ, in fixed periodic cells with one added atom of the guest. Many starts were proposed by a learned potential, and r²SCAN found every structure here, with a cutoff of 330 eV, coarse grids and a held total spin. Energies are single points at those structures, with a free spin and the program's search for lower electronic states, in r²SCAN, r²SCAN+rVV10 and PBEsol at 570 eV, and in HSE06 and DD-PBE0 at 510 eV. (The cutoffs are smooth, and the program's warnings quote their upper ends, 10% higher.) Another method may prefer another site, spin or path than r²SCAN's. DD-PBE0 is PBE0 with 1/ε∞ of exact exchange, here 0.3. A full shell with a wide gap was tested for a magnetic state only in r²SCAN. There is no spin–orbit coupling, and no thermal or zero-point term. A cell's highest filled and lowest empty Kohn–Sham levels are given where they lie at the guest, shifted for its images, which can put them outside the gap.", "cells": "The film is modelled by 6 periodic cells, with no surface, which were chosen from 8 for a low energy and a wide gap. First the learned potential PET-MAD-S 1.6 quenched them from the melt at a median rate of about 70 K/ps, with springs to keep hot anions from pairing. r²SCAN, in an earlier build of our DFT code, then aged each by keeping whichever of over 100 local disturbances lowered it, and r²SCAN+rVV10 relaxed it to zero stress. This record uses 2 of them.", "check_against_measurements": "We found no measured energy of solution or charge level to check these against. Ten ions' bonds in silica, two silicate glasses and As₂Se₃ were a mean of 3.7% from those in X-ray absorption, and mostly too long, which missed our mark of 3%. The measured ions have compensating charges nearby, which these lack, and six are in a glass of another composition.", "known_errors": "Cells scatter by a median 0.14 eV, and in 10 trials another seed's first search moved the stablest energy by a mean of 0.15 eV (each about 6% of a typical one), and at worst by 0.65 eV. In cells four times as large, 9 energies at charge +1 moved by a mean of 0.02 eV (about 1%), 16 at +2 by 0.10 eV (2%), and 10 at higher charges by 0.25 eV (5%), and at worst by 0.53 eV. About a tenth of charged sites have a potential that is centred away from the guest, and can be further off. VASP's r²SCAN, at the same structures, differed from 21 energies of solution by a mean of 0.04 eV (1.5%). A search twice as hard found a site over 0.1 eV lower for 16 of 81 charges, and ended that much higher for 3. Real films have rarer and deeper sites, and other defects, than a few small cells do, and their density may differ.", "film_alone": {"atoms_in_a_cell": {"Al": 28, "Hf": 14, "O": 70}, "density_g_per_cm3": 5.83, "r²SCAN_permittivity_at_Γ_as_a_median_of_three_cells": {"static": 13.56, "optical": 3.38}, "gap_at_Γ_eV": {"r²SCAN": 4.77, "r²SCAN+rVV10": 4.72, "PBEsol": 4.12, "HSE06": 5.89, "DD-PBE0": 7.15}}, "definitions": "An energy of solution is that of moving one atom from its own crystal (fcc La, relaxed in each semilocal method on a dense mesh), or from the vacuum, to the lowest site found in a cell. Any electrons go to or from the middle of that method's gap. A real contact sets another Fermi level, and each eV higher adds the charge × 1 eV, so a negative energy needn't mean that the metal dissolves. A charge is the whole cell's, and needn't be the guest's oxidation state. Its images are corrected by Kumagai and Oba's scheme. Charges from 0 to +3 were tried. A learned potential relaxed over 100 starts in a cell, in its voids and its bonds, and at each charge r²SCAN relaxed the lowest few and some others. In cell 1 r²SCAN also started from low sites found there for In. In cell 2 r²SCAN also started from low sites found there for In. The guest replaces no atom, so a slow reaction with the film could end lower. A charge has values only if r²SCAN leaves no loose electron, hole or spin in the film in at least half of the cells, though the film's own bonds may take up or give a pair of electrons. A level under 0 or over the gap lies in a band. Two of the film's atoms count as bonded up to 0.33 Å over their covalent radii's sum, unless both are Si, Ge, B or P and they share two or more N, O or C neighbours. A bond is listed as broken or made only if their distance also changes by over 0.5 Å, and a metal's contacts with metals, Si or Ge aren't listed.", "stablest_charge_at_mid-gap": {"r²SCAN": "+3", "r²SCAN+rVV10": "+3", "PBEsol": "+3", "HSE06": "+3", "DD-PBE0": "+3"}, "its_mean_energy_of_solution_eV": {"from_its_crystal": {"r²SCAN": -4.49, "r²SCAN+rVV10": -4.85, "PBEsol": -4.29}, "from_the_free_atom": {"r²SCAN": -8.42, "r²SCAN+rVV10": -9.07, "PBEsol": -9.03, "HSE06": -8.86, "DD-PBE0": -9.2}}, "references'_moments_μB": {"the_free_atom": {"r²SCAN": 3.0, "r²SCAN+rVV10": 3.0, "PBEsol": 1.0, "HSE06": 1.0, "DD-PBE0": 1.0}}, "methods_agree_on": {"the_sign_from_its_crystal": true, "the_sign_from_the_free_atom": true}, "by_charge": {"+3": {"mean_from_its_crystal_eV": {"r²SCAN": -4.49, "r²SCAN+rVV10": -4.85, "PBEsol": -4.29}, "mean_from_the_free_atom_eV": {"r²SCAN": -8.42, "r²SCAN+rVV10": -9.07, "PBEsol": -9.03, "HSE06": -8.86, "DD-PBE0": -9.2}, "r²SCAN_lowest_sites": {"cell 1": {"from_its_crystal_eV": -4.96, "charge_correction_in_that_eV": 1.17, "film's_bonds_changed": {"broken": {"Al–O": 12, "Hf–O": 4}, "made": {"Al–O": 8, "Hf–O": 3}}, "neighbours_Å": "O 2.36, O 2.38, O 2.43, O 2.45, O 2.48, O 2.54, O 3.11, O 3.14", "guest's_Bader_charge_e": 2.21, "cell's_moment_μB": 0, "atoms_within_3.6_Å_of_the_guest_xyz": "O 2.29 -0.04 0.57; O 0.21 -2.35 -0.31; O -2.28 0.11 -0.84; O 0.46 -0.74 2.30; O -1.59 0.93 1.66; O 1.29 1.39 -1.68; O -1.68 2.62 0.01; O 1.28 -1.17 -2.61; Al 2.89 1.09 -0.71; O -1.75 -1.93 1.92; Al -2.96 1.23 0.51; Al -0.02 -2.50 2.10; O -1.37 -1.63 -2.48; Al -1.60 -0.38 2.85; Al 0.19 -2.57 -2.10; Al -2.75 -1.53 -1.37; Al 1.18 0.50 -3.21; Hf 2.55 -0.94 2.29; Al -1.30 2.84 1.77; O 2.38 2.69 0.03"}, "cell 2": {"from_its_crystal_eV": -4.02, "charge_correction_in_that_eV": 0.95, "film's_bonds_changed": {"broken": {"Al–O": 8, "Hf–O": 4}, "made": {"Al–O": 9, "Hf–O": 4}}, "neighbours_Å": "O 2.35, O 2.43, O 2.45, O 2.45, O 2.60, O 2.62, O 2.69, O 2.97", "guest's_Bader_charge_e": 2.19, "cell's_moment_μB": 0, "atoms_within_3.6_Å_of_the_guest_xyz": "O -2.19 0.47 0.72; O -1.48 0.45 -1.88; O -0.88 -2.08 -0.94; O -0.81 -1.55 1.72; O 1.68 -1.98 -0.16; O 2.25 0.28 -1.33; O 0.05 1.29 2.35; O 0.38 2.58 -1.43; Al -1.31 2.21 -1.90; Al 3.11 -0.92 -0.34; Hf -1.95 -0.03 2.68; O 2.12 2.57 0.69; O 0.56 -0.77 -3.27; Al 2.30 2.31 -1.19; Hf 0.46 -2.59 -2.27; Hf -2.35 -2.54 0.55; O -2.17 2.79 -0.51"}}}}, "charges_with_no_value": {"0": "In r²SCAN an electron lies in the film, away from the guest, in most or all of the cells.", "+1": "In r²SCAN an electron lies in the film, away from the guest, in most or all of the cells.", "+2": "In r²SCAN an electron lies in the film, away from the guest, in most or all of the cells."}, "run_times": ["the guest's starting places, by geometry alone, 2 runs: 6 to 7 s each on 4 vCPUs (AMD EPYC 9755).", "relaxations with a learned potential, and not DFT, 16 runs (113 atoms): 4 to 28 s each on one shared H100.", "relaxations at each charge, in r²SCAN at the searches' cutoff, in our DFT code, 2 runs (113 atoms): 51 to 53 s each on one H100.", "relaxations at each charge, in r²SCAN at the searches' cutoff, in our DFT code, 4 runs (113 atoms): 2 to 92 s each on 4 vCPUs (AMD EPYC 9755, Intel Xeon).", "single points in r²SCAN, then r²SCAN+rVV10, then PBEsol, with the search for lower states, in our DFT code, 4 runs (112 to 113 atoms): 82 to 154 s each on 8 vCPUs (AMD EPYC, AMD EPYC 9755).", "single points in HSE06, then DD-PBE0, with the search for lower states, in our DFT code, 2 runs (112 atoms): 20 to 22 s each on one H200.", "relaxations of the film with the guest taken out, in r²SCAN at the searches' cutoff, in our DFT code, 2 runs (112 atoms): 66 to 101 s each on 4 vCPUs (AMD EPYC 9755).", "single points in r²SCAN, with the search for lower states, in our DFT code, 2 runs (112 atoms): 88 to 95 s each on 8 vCPUs (AMD EPYC 9755).", "single points in HSE06, then DD-PBE0, with the search for lower states, in our DFT code (113 atoms): 16 s on one H100.", "single points in HSE06, then DD-PBE0, with the search for lower states, in our DFT code (113 atoms): 320 s on 16 vCPUs (AMD EPYC 9755).", "the free atom in r²SCAN, in our DFT code (1 atoms): 119 s on 8 vCPUs (AMD EPYC).", "the free atom in r²SCAN+rVV10, in our DFT code (1 atoms): 150 s on 8 vCPUs (AMD EPYC).", "the free atom in PBEsol, in our DFT code (1 atoms): 238 s on 8 vCPUs (AMD EPYC).", "the free atom in HSE06, in our DFT code (1 atoms): 66 s on 8 vCPUs (AMD EPYC).", "the free atom in DD-PBE0, in our DFT code (1 atoms): 116 s on 8 vCPUs (AMD EPYC).", "the guest's own crystal, relaxed in r²SCAN, in our DFT code (1 atoms): 37 s on 8 vCPUs (AMD EPYC).", "the guest's own crystal, relaxed in r²SCAN+rVV10, in our DFT code (1 atoms): 22 s on 8 vCPUs (AMD EPYC).", "the guest's own crystal, relaxed in PBEsol, in our DFT code (1 atoms): 11 s on 8 vCPUs (AMD EPYC)."]}